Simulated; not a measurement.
{"formula": "BaEuAg2Te2F2", "space_group": "P4mm", "property": "magnetic ground state among collinear orders", "method": {"name": "r²SCAN", "program": "dft", "known_error": "On compounds whose moments are Eu's in our tests, it told rightly whether a magnet has a net moment or is an antiferromagnet in 40 of 65, gave a net moment to 25 of the 51 antiferromagnets, and gave moments to all 6 that have no magnetic order. Its competing phases and elements may have used any of our builds. Put on one zero, their energies agreed within 0.13 meV per atom in nine of ten, but about one magnetic run in fifty ended in another state."}, "notes": ["The moments are spins alone, and a site's is that within a sphere whose radius is about 0.4 of its atom's shortest bond.", "The values with spin–orbit coupling rest on a further run, with no atom moved and the spins started along c. All the others leave it out.", "r²SCAN can make the volume of a compound of divalent Eu 5% too small.", "r²SCAN puts europium's filled 4f states too high, so the real gap may be much wider than r²SCAN's.", "The ground state's two gaps alone don't show whether spin–orbit coupling has inverted the bands.", "With spin–orbit coupling a gap in r²SCAN is usually too narrow, unless the bands are inverted, so it needn't be nearer the real one than the gap without."], "caution": "Some of these results are doubtful; see the notes after them.", "values": {"magnetic_order": "ferromagnetic", "kind_of_order_is_decided_in_this_method": false, "net_moment_μB_per_formula_unit": 7.0, "magnetisation_T": 0.43, "site_moments_μB": {"Eu": 6.79}, "with_spin_orbit": {"sizes_of_spin_moments_μB": {"Eu": 6.76}, "net_spin_moment_μB_per_formula_unit": 6.98}, "without_it_on_the_same_k_points": {"sizes_of_spin_moments_μB": {"Eu": 6.79}, "net_spin_moment_μB_per_formula_unit": 7.0}, "list_of_orders": [{"order": "spins opposed in all of the Eu–Eu pairs at 4.41 Å and none at 9.73 Å", "energy_meV_per_magnetic_atom": -0.2}, {"order": "spins opposed in all of the Eu–Eu pairs at 4.41 Å and all at 9.73 Å", "energy_meV_per_magnetic_atom": -0.1}, {"order": "parallel spins", "energy_meV_per_magnetic_atom": 0}, {"order": "spins opposed in half of the Eu–Eu pairs at 4.41 Å and all at 9.73 Å", "energy_meV_per_magnetic_atom": 0.2}]}, "structure": {"cell": {"a": 4.415, "c": 9.727}, "sites": [["Ag", "2c", 0.5, 0, 0], ["Ba", "1a", 0, 0, 0.3666], ["Eu", "1b", 0.5, 0.5, 0.6508], ["Te", "1a", 0, 0, 0.8079], ["Te", "1b", 0.5, 0.5, 0.1936], ["F", "2c", 0.5, 0, 0.5195]], "relaxed_in": "r²SCAN", "starting_structure": "a calculated one from the Open Quantum Materials Database"}, "ground_state": {"method": "r²SCAN", "program": "dft", "energy_above_hull_meV_per_atom": 19}, "notes_on_the_results": {"notes": ["By their coarse meshes of k-points, the list's energies can be several meV off.", "The lowest orders that were compared lie within 1 meV per magnetic atom of each other, so in this method the crystal would order only below about 10 K, if at all, unless other pairs of spins couple more strongly.", "Going by its formulas, the lowest mixture of competing phases holds more trivalent Eu than the crystal does. r²SCAN binds that ion too weakly, and so puts the crystal too low against that mixture.", "The magnetic order is undecided, since the lowest states are too close to rank with confidence. One of them has opposed spins and no net moment, and the values are for another.", "No state is clearly lower than this one, of those found from six collinear starts. The list's distances and energies, per Eu, are from rougher runs with fewer k-points, on the structure relaxed from parallel spins. With the full k-points, and relaxed only where that promised a gain, the best other state lies 0.2 meV per Eu lower. That is so slight that parallel spins are shown by convention. The gap depends on the order: in r²SCAN and on the same k-points, another state, with opposed spins and no net moment, has a gap that is 0.11 eV wider. The list leaves out further states, from +0.2 up."]}}